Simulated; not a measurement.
{"formula": "Ga7S10", "space_group": "R32", "property": "Seebeck coefficient against doping and temperature", "of": {"carriers": "holes"}, "method": {"name": "Boltzmann equation at a constant relaxation time, on HSE06's bands with spin–orbit coupling, as our own script fitted them to its levels and r²SCAN's", "program": "The DFT code and BoltzTraP2 26.3.1", "known_error": "In our only tests with gaps over 1 eV in r²SCAN, on three oxides and TiCoSb, whose gaps reach 2.2 eV, it fell short of all 14 measured coefficients, typically by a third. Our checks add no k-points between the lines that a note describes, so a value can occasionally be off by several times what they show, above all where many bands cross near an edge, as in a supercell."}, "notes": ["Each mass is that of one parabolic band with as many holes and the same conductivity or Seebeck coefficient.", "While one sign of carrier conducts, the coefficient depends on how the relaxation time changes with energy, and not on its length. The second set of values has scattering in proportion to the density of states, which in doped crystals missed measurements by more, nearly always falling short, and sometimes had the wrong sign.", "Doping only moves the Fermi level in the static crystal's bands, which is crude at 10²¹ per cm³. Phonon drag and polarons are left out, and whether the crystal can be so doped or so heated isn't calculated.", "The remaining notes are on the crystal's structure and ground state.", "The gap in r²SCAN is typically 20 to 30% too narrow, by our tests."], "caution": "Some of these results are doubtful; see the notes after them.", "structure": {"cell": {"a": 12.852, "c": 16.15}, "sites": [["Ga", "6c", 0, 0, 0.0759], ["Ga", "18f", 0.0073, 0.4177, 0.7498], ["Ga", "18f", 0.0781, 0.1937, 0.2732], ["S", "6c", 0, 0, 0.3257], ["S", "9d", 0.5796, 0, 0], ["S", "9e", 0.1835, 0, 0.5], ["S", "18f", 0.0322, 0.4632, 0.3889], ["S", "18f", 0.0638, 0.8754, 0.1338]], "relaxed_in": "r²SCAN", "starting_structure": "a guess, made by putting other elements into another crystal's structure, and relaxing or resizing it with learned potentials"}, "values": {"net_doping_per_cm3": [1e+18, 1e+19, 1e+20, 1e+21], "seebeck_coefficient_microvolt_per_K": {"300 K": [718, 520, 320, 109], "600 K": [774, 576, 377, 183], "900 K": [805, 607, 408, 209]}, "seebeck_coefficient_with_scattering_by_density_of_states_microvolt_per_K": {"300 K": [770, 571, 372, 167], "600 K": [827, 629, 430, 229], "900 K": [850, 651, 452, 247]}, "seebeck_coefficient_by_axis_microvolt_per_K": {"a": {"300 K": [715, 517, 316, 89], "600 K": [720, 522, 322, 105], "900 K": [737, 538, 339, 132]}, "c": {"300 K": [719, 520, 320, 113], "600 K": [783, 585, 386, 194], "900 K": [813, 615, 416, 216]}}, "conductivity_over_relaxation_time_1e18_per_ohm_m_s": {"300 K": [0.0034, 0.034, 0.33, 2.8], "600 K": [0.0029, 0.029, 0.29, 2.8], "900 K": [0.003, 0.03, 0.3, 3.0]}, "conductivity_over_relaxation_time_by_axis_1e18_per_ohm_m_s": {"a": {"300 K": [0.0009, 0.009, 0.089, 0.77], "600 K": [0.00062, 0.0062, 0.061, 0.5], "900 K": [0.00047, 0.0047, 0.046, 0.38]}, "c": {"300 K": [0.0084, 0.083, 0.82, 6.9], "600 K": [0.0075, 0.075, 0.74, 7.3], "900 K": [0.008, 0.08, 0.8, 8.3]}}, "fermi_level_below_the_valence_band_top_eV": {"300 K": [-0.18, -0.12, -0.06, 0.02], "600 K": [-0.38, -0.26, -0.14, 0.0], "900 K": [-0.59, -0.41, -0.23, -0.03]}, "conductivity_mass_in_electron_masses": {"300 K": [8.3, 8.3, 8.4, 10], "600 K": [9.7, 9.7, 9.8, 10], "900 K": [9.5, 9.5, 9.5, 9.4]}, "seebeck_mass_in_electron_masses": {"300 K": [5.7, 5.7, 5.5, 4.0], "600 K": [4.4, 4.4, 4.4, 4.1], "900 K": [3.7, 3.7, 3.7, 3.5]}, "highest_power_factor_over_relaxation_time_1e10_W_per_m_K2_s": {"300 K": 4.9, "600 K": 9.3, "900 K": 13}, "doping_at_that_power_factor_per_cm3": {"300 K": 4e+20, "600 K": 1e+21, "900 K": 1e+21}, "seebeck_coefficient_at_that_power_factor_microvolt_per_K": {"300 K": 200, "600 K": 183, "900 K": 209}, "gap_of_these_bands_eV": 3.38}, "ground_state": {"method": "r²SCAN", "program": "dft", "energy_above_hull_meV_per_atom": 5, "magnetic_order": "none"}, "notes_on_the_results": {"notes": ["The holes are so heavy that they may hop rather than move in bands, which the calculation assumes.", "The bands are r²SCAN's, corrected by a fit to HSE06's own levels at 33 k-points. Near the edges the fit misses a point that is left out of it by about 4 meV, on average.", "The bands have a gap of 3.38 eV, against a gap of 2.68 eV in r²SCAN with spin–orbit coupling.", "Within 0.3 eV of their top, the valence bands have maxima at the zone-boundary point k = (0, 0.5, 1) (one valley), at a point near k = (0, 0.54, 0.52) (one valley, 0.10 eV lower) and at Γ (one valley, in one spin–orbit branch, 0.28 eV lower). Here k is in the reciprocal axes of the conventional cell. Valleys with a barrier of under 15 meV between them count as one. Where the coupling parts the spins, a valley that is named for a point may lie beside it. Where two bands cross, the interpolation can make the crossing look like a valley.", "The sums count the calculated bands' states within 1.2 eV of the band edges, with BoltzTraP2's limit on the Fermi function's argument (fd._FD_XMAX) set to 60. For the second set, our script finds the mean squared velocity at each energy in bins of 0.005 meV, on up to eight randomly shifted k-meshes.", "BoltzTraP2 interpolated the bands from 366 k-points that symmetry leaves distinct, and misses further points near the edges by about 1 meV. The crystal's lattice planes lie up to 9.2 Å apart, so each k-point near a band edge was put on a line of 12 across the zone, at right angles to those planes. As a check, the sums were repeated with lines of half as many, with other random shifts. That changes the given tables of Seebeck coefficients and conductivities by 3% or less, with a coefficient's size taken as at least 86 μV/K and at most 500.", "The values without an axis are for grains of all orientations side by side. It can conduct under 5% as well in the plane of a and b as it does at best, so the coefficient there is of little use.", "The highest power factor is sought among the dopings of 10¹⁷ to 10²¹ per cm³ that give the coefficient the carriers' own sign, and leave the Fermi level within 0.5 eV of the gap. At 600 and 900 K it is still rising at one of those limits."]}, "run_times": {"this_property": ["r²SCAN+SOC single point with band energies, 6 runs (34 atoms, 3×3×3 k-mesh): from 28 s (bands at 3 k-points) to 4.0 min (bands at 46 k-points) on 16 vCPUs, summing to 13 min.", "Gaussian-process model of a hybrid's correction to the bands, 3 runs: 1 to 2 s each on 4 vCPUs (AMD EPYC), summing to 5 s.", "HSE06+SOC single point with band energies, 5 runs (34 atoms, 9 k-points, bands at 6 k-points, light settings): 41 to 66 min each on 8 vCPUs (Intel Xeon), summing to 4.5 h.", "r²SCAN+SOC single point with band energies, 5 runs (34 atoms, 3×3×3 k-mesh): from 3.0 min (bands at 45 k-points) to 9.2 min (bands at 44 k-points) on 16 vCPUs (Intel Xeon), summing to 26 min.", "BoltzTraP2, band interpolation and Boltzmann transport, 2 runs (34 atoms, 40 bands): 22 s (366 irreducible k-points) and 23 s (323 irreducible k-points) on 4 vCPUs (Intel Xeon).", "BoltzTraP2, band interpolation and search for valleys (34 atoms, 40 bands, 150 irreducible k-points): 2 s on 4 vCPUs (Intel Xeon).", "Together these used 47 vCPU-hours."]}}